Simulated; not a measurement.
{"formula": "Fe2Rh3", "space_group": "C2/m", "property": "magnetocrystalline anisotropy and orbital moments", "method": {"name": "r²SCAN with spin–orbit coupling, in the projected form, by second variation, summed by tetrahedra", "program": "dft", "known_error": "On 20 ferromagnetic metals in our tests, given their measured structures and orders, it had the measured easy direction for 16 and the anisotropy constant within a factor of two for 10, but another order can reverse its sign. r²SCAN has no unique form for spins that can tilt. On 60 random magnets with small cells, in the DFT code but with smearing, older PAW data and coarser k-meshes, the spin–orbit part in its multicollinear form, which we trust less, differed from the projected form's by a median of 21%, and had the other sign for 6. In the projected form, second variation came within 10% of self-consistent runs for 56 of the 58 of those that had both."}, "notes": ["The anisotropy is for 0 K, and includes the dipolar energy. We haven't tested the orbital moments against measurements.", "An element's sites are numbered as they come in the structure.", "The remaining notes are on the crystal's structure and ground state.", "r²SCAN puts the magnetic metals Cr, Fe and Co too low in energy beside many of their compounds, so one that has been made can seem unstable, most of all where that element is among its competing phases.", "r²SCAN can give a metal moments that are too large, or that the real one lacks, and can choose the wrong order."], "structure": {"cell": {"a": 8.87, "b": 2.705, "c": 6.376, "beta": 119.22}, "sites": [["Fe", "4i", 0.4052, 0, 0.6053], ["Rh", "2a", 0, 0, 0], ["Rh", "4i", 0.2015, 0, 0.7861]], "relaxed_in": "r²SCAN", "starting_structure": "a calculated one from the Alexandria database"}, "values": {"anisotropy_constant_MJ_per_m3": 0.27, "anisotropy_energy_meV_per_magnetic_atom": 0.055, "easy_axis": "[1 0 0.71]", "hard_axis": "[−0.02 0 1]", "direction_is_clear_of_the_k_point_error": true, "orbital_moments_μB": {"spins along [1 0 0.71]": {"Fe": 0.063, "Rh2": 0.032}, "spins along b": {"Fe": 0.062, "Rh2": 0.033}}}, "ground_state": {"method": "r²SCAN", "program": "dft", "energy_above_hull_meV_per_atom": 120, "magnetic_order": "antiferromagnetic"}, "notes_on_the_results": {"notes": ["In the calculated order, spins are parallel out to 3.76 Å, and opposed in all of the Fe–Fe pairs at 4.46 Å and in none at 4.64 Å. The real crystal's pattern can be another.", "Spin–orbit coupling is added to the collinear state by second variation. In r²SCAN the spin moments within atomic spheres are Fe ±3.24, Rh2 ±0.51 μB. The magnetic atoms are taken to be those of Fe.", "The easiest direction is [1 0 0.71]. Spins along b cost 0.055 meV per magnetic atom more, and along [−0.02 0 1], the hardest, 0.218. The barrier between the first two is K = 0.266 MJ/m³, to within about 0.062 from the k-points and how they are summed.", "In meV per magnetic atom, the energy along b less that along [1 0 0.71] is made of +0.116 from spin–orbit coupling in second variation with smearing, −0.004 from removing the smearing and −0.056 from the dipolar fields between the atoms (without a sample's shape). Half the change in each element's spin–orbit energy is Fe −0.016, Rh +0.136. That splits what two elements cause together equally between them, and would add up to the first part if second order were exact.", "Orbital moments are means over a site's atoms, projected on orthogonalised (Löwdin) atomic orbitals, in second variation, and positive where parallel to the atom's spin.", "The dipolar part is summed over the spin density of the run without spin–orbit coupling. It leaves out each atom's field on itself, taking an atom to be all the points that lie nearest to it.", "In its projected form, r²SCAN sees the spin density only along the direction that is being tested, so a tilt of the spins away from that direction has no exchange field.", "The finest k-mesh has 8,748 points. The directions' energies are summed on it by tetrahedra, which have no smearing but converge more slowly with the k-mesh. The density, the spin and orbital moments and the elements' shares have a Gaussian smearing of 0.1 eV. The PAW data and the cutoff, of 561 eV, are the defaults of the DFT code."]}, "run_times": {"this_property": ["r²SCAN single point (10 atoms, 324 k-points, spin-polarised): 45 s on 8 vCPUs (Intel Xeon).", "NumPy and SciPy, dipolar sum over the spin density: 6 s on 8 vCPUs (Intel Xeon).", "r²SCAN single point with force-theorem magnetic anisotropy, continued from the converged state, 2 runs (10 atoms, 324 k-points, spin-polarised): 12 min (2,592-point k-mesh for the non-self-consistent bands) and 28 min (8,748-point k-mesh for the non-self-consistent bands) on 8 vCPUs (Intel Xeon).", "Together these used 5.4 vCPU-hours."]}}